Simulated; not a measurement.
{"material": "amorphous SiO₂/largely crystalline HfO₂ with an oxide layer of 50% Al and 50% Hg", "family": "dipole layers between amorphous silica and largely crystalline hafnia", "design": {"dopant": "Hg", "codopant": "Al", "share": 50}, "added_cations_1e14_per_cm2": {"Al": 3.63, "Hg": 3.63}, "method": "Learned potentials made this structure. NEP89 quenched the two films, and PET-MAD relaxed them, and then, with every mass set to 25 u, melted the middle of the stack at 5000 K, held it at 3200 K for 4.5 ps, cooled it to 1400 K in 9 ps and then to 100 K, and relaxed it. r²SCAN at 500 eV (PAW, Γ point, dipole correction) then relaxed it for up to 12 steps, towards 0.12 eV/Å. Atoms tagged 0 stayed where the potentials put them, and those tagged 2 moved as one body. The undoped stacks' and crystalline oxides' values were calculated beforehand in the DFT code, with the same PAW files. A threshold shift is the vacuum step of a blank, which is the same stack with a layer of HfO₂, less this stack's.", "check_against_measurements": "This method missed its check: for six elements, differences between mean shifts were 0.32 V off, where 0.25 was allowed and predicting no change gives 0.44. That supports a large change's direction, and not its size. The other quantities are unchecked. Measured with Al alone, in other stacks: +40 mV for each 10¹⁴/cm² (Suarez-Segovia et al., IEEE Electron Device Letters), and +0.12 V for 0.56 nm of its oxide (Zheng et al., IEEE Transactions on Electron Devices, 2022). No measured shift was compared for Hg.", "limits": "There is no silicon channel, gate metal or fixed charge, and the layer was put at the interface by hand. The potentials have no explicit long-range electrostatics. PET-MAD's energies favour large dipoles more than r²SCAN's do, so it probably exaggerates differences between layers. The slab's free faces can set its gap. The melt's height is fixed by an assumed volume for each oxide, which the added thickness mostly repeats.", "note": "This is one small glass. Its step scatters from glass to glass by 0.6 to 1.2 V, depending on the layer, so only the mean of many is a prediction. A state's shares are as the DFT code divides it among the atoms, and another division would give other shares.", "zero_of_the_shifts": "The blank only adds HfO₂ to HfO₂, which should shift nothing, yet its vacuum step lies 0.26 ± 0.05 V from that of the stack with no layer, for an unknown cause. So the zero of these shifts is unsure by about that much, and those from the blank were mostly more negative than the measured ones.", "threshold_shift_of_all_cells_V": {"mean": -0.323, "standard_error": 0.075, "cells": 103, "mean_from_the_stack_with_no_layer": -0.052}, "left_out_of_the_mean_because": "the gap was under 0.2 eV", "r2SCAN": {"vacuum_step_hafnia_less_silica_eV": -1.342, "slab_gap_eV": 0.057, "highest_filled_state_shares": {"O": 0.93, "Si": 0.0, "Hf": 0.04, "Al": 0.0, "Hg": 0.02}, "lowest_empty_state_shares": {"O": 0.56, "Si": 0.01, "Hf": 0.01, "Al": 0.01, "Hg": 0.41}, "threshold_shift_V": -1.044, "largest_force_left_eV_per_angstrom": 0.522, "dopants": {"Al": {"effective_coordination_number": 4.4, "oxygen_bond_angstrom": 1.822, "share_of_its_oxygens_on_Si": 0.53, "share_of_its_oxygens_on_Hf": 0.47}, "Hg": {"effective_coordination_number": 2.99, "oxygen_bond_angstrom": 2.208, "share_of_its_oxygens_on_Si": 0.55, "share_of_its_oxygens_on_Hf": 0.45}}, "Si_O_Si_bridges": 41, "oxygens_on_one_Si": 14, "O_O_bonds": 0}, "structure_from_the_learned_potentials": {"cell_angstrom": [10.5, 10.5, 29.0], "elements": "O Si Si Si O O O Si O O O Si Si O Si O Si Si Si O Si O O Si O O O Si Si O O O O O Si O O Si O O Si O O O O Si O O Si O O O O Si O Si O O O Si Si O O Si O O O O O O O O Hf O O Hf O O O O Hf O O Hf Hf O Hf O O O Hf O Hf O O O O O Hf O Hf O O O Hf O O Hf O O Hf Hf O O Hf O O O O Hf Hf O O O O Hf O Hf O O Hf O O O Hf O O O Hf O Hf O O Hf O O O Al O O Hg O O Al Hg Hg O Hg O Al Al O", "tags": "111000111110010001101110010110011100010110000011001010110000011100100001212122111212211222111112212121112212111121222211221111222212112222221121111111111111111111", "positions_angstrom": [[1.76, 2.462, 10.806], [3.374, 2.523, 11.04], [6.732, 6.971, 9.209], [1.159, 3.825, 6.067], [6.919, 7.622, 6.083], [6.469, 1.469, 6.304], [10.268, 4.031, 9.942], [0.668, 3.595, 11.234], [7.746, 4.968, 15.332], [8.297, 10.131, 13.631], [6.007, 9.26, 12.589], [8.874, 3.632, 6.393], [10.361, 4.846, 8.568], [3.756, 2.792, 12.561], [3.841, 4.795, 5.871], [1.033, 4.197, 7.654], [7.846, 0.888, 6.982], [8.184, 1.332, 10.058], [3.282, 10.115, 10.264], [4.77, 3.497, 5.472], [7.639, 4.539, 10.842], [9.797, 0.948, 10.108], [8.831, 7.332, 14.772], [8.081, 8.376, 6.967], [1.217, 0.791, 8.304], [6.102, 4.814, 11.364], [1.856, 8.238, 7.485], [7.011, 0.076, 12.741], [0.462, 0.005, 9.491], [8.982, 2.022, 6.686], [10.392, 9.069, 8.936], [6.055, 7.633, 10.497], [3.83, 8.9, 11.173], [9.917, 9.325, 16.26], [2.26, 1.358, 7.201], [3.602, 4.779, 7.47], [3.718, 9.927, 8.694], [5.797, 5.617, 12.743], [2.317, 4.683, 5.279], [7.841, 2.953, 10.306], [3.315, 10.167, 16.686], [7.567, 8.204, 8.526], [1.594, 2.268, 6.052], [10.159, 4.002, 5.441], [4.715, 6.122, 5.549], [6.066, 3.047, 6.355], [4.924, 2.84, 15.433], [7.476, 0.461, 11.204], [0.318, 7.854, 7.96], [0.245, 6.421, 8.734], [1.665, 10.105, 10.518], [8.157, 9.908, 6.426], [9.238, 2.654, 15.049], [4.162, 3.597, 8.412], [8.552, 5.014, 12.082], [5.176, 8.187, 11.731], [7.372, 3.883, 5.831], [3.384, 2.216, 8.014], [7.768, 0.681, 8.567], [3.17, 9.232, 7.318], [5.41, 7.195, 6.559], [3.992, 3.654, 10.006], [7.655, 5.689, 9.625], [10.314, 3.335, 14.043], [5.585, 6.609, 8.074], [2.811, 0.039, 6.425], [3.922, 1.029, 10.684], [9.612, 7.793, 6.839], [8.996, 4.578, 7.715], [4.389, 8.449, 6.627], [5.712, 3.369, 7.927], [4.41, 10.424, 17.895], [4.188, 0.05, 23.293], [1.834, 7.191, 17.899], [5.66, 0.051, 21.908], [3.008, 10.48, 19.586], [2.895, 8.808, 23.665], [8.18, 7.05, 21.713], [0.253, 4.121, 16.989], [7.09, 8.596, 20.024], [6.982, 7.002, 15.72], [8.183, 3.55, 21.715], [2.117, 6.725, 14.939], [4.188, 3.551, 23.295], [6.772, 5.304, 22.199], [5.175, 5.924, 15.832], [8.821, 3.687, 16.755], [5.655, 7.052, 21.906], [0.089, 1.8, 23.716], [0.088, 8.802, 23.718], [3.394, 6.66, 16.511], [1.384, 5.153, 19.97], [5.912, 8.934, 18.408], [6.777, 1.75, 20.176], [6.889, 5.27, 20.079], [2.934, 0.052, 21.707], [5.336, 8.8, 23.721], [1.806, 8.864, 20.037], [9.44, 3.55, 23.296], [4.766, 2.995, 18.932], [1.521, 5.305, 22.194], [8.946, 5.195, 18.37], [4.415, 8.956, 19.958], [10.261, 2.943, 12.427], [1.525, 1.803, 22.192], [0.404, 7.054, 21.903], [4.034, 5.489, 19.998], [6.775, 1.801, 22.201], [2.26, 1.836, 19.935], [7.116, 7.268, 17.778], [3.265, 7.268, 19.633], [8.095, 6.789, 19.459], [5.66, 3.552, 21.908], [6.71, 3.879, 17.2], [1.524, 8.803, 22.191], [0.409, 0.053, 21.902], [0.086, 5.302, 23.718], [5.333, 5.302, 23.721], [9.955, 7.4, 18.889], [3.13, 3.82, 19.529], [9.438, 7.052, 23.295], [8.186, 0.045, 21.715], [6.183, 1.334, 13.303], [1.545, 4.918, 11.509], [2.013, 10.133, 17.745], [8.281, 0.664, 19.345], [2.932, 3.553, 21.711], [9.442, 0.049, 23.294], [8.146, 5.304, 23.669], [8.149, 1.803, 23.67], [0.3, 9.021, 17.991], [2.892, 5.307, 23.665], [10.052, 10.356, 19.133], [5.575, 4.365, 13.754], [6.773, 8.802, 22.198], [2.928, 7.061, 21.709], [0.407, 3.554, 21.903], [2.896, 1.804, 23.664], [4.185, 7.053, 23.294], [5.336, 1.801, 23.721], [0.489, 5.59, 18.275], [1.322, 2.807, 14.425], [8.146, 8.801, 23.671], [6.657, 3.484, 19.134], [6.931, 8.913, 15.711], [4.662, 6.803, 12.505], [4.499, 7.398, 18.018], [5.95, 4.273, 15.613], [8.477, 2.433, 18.374], [2.772, 4.772, 17.561], [1.506, 8.717, 14.277], [7.217, 10.356, 18.016], [3.467, 8.719, 15.987], [5.066, 2.59, 13.686], [1.293, 0.737, 13.979], [2.81, 2.979, 16.291], [10.164, 4.945, 14.16], [1.899, 5.712, 13.247], [3.052, 0.875, 15.684], [8.594, 9.148, 15.048], [8.614, 5.749, 13.764], [6.932, 6.503, 13.491]]}, "structure_after_r2SCAN": {"cell_angstrom": [10.5, 10.5, 29.0], "elements": "O Si Si Si O O O Si O O O Si Si O Si O Si Si Si O Si O O Si O O O Si Si O O O O O Si O O Si O O Si O O O O Si O O Si O O O O Si O Si O O O Si Si O O Si O O O O O O O O Hf O O Hf O O O O Hf O O Hf Hf O Hf O O O Hf O Hf O O O O O Hf O Hf O O O Hf O O Hf O O Hf Hf O O Hf O O O O Hf Hf O O O O Hf O Hf O O Hf O O O Hf O O O Hf O Hf O O Hf O O O Al O O Hg O O Al Hg Hg O Hg O Al Al O", "tags": "111000111110010001101110010110011100010110000011001010110000011100100001212122111212211222111112212121112212111121222211221111222212112222221121111111111111111111", "positions_angstrom": [[1.799, 2.442, 10.871], [3.433, 2.524, 11.025], [6.728, 6.981, 9.188], [1.159, 3.825, 6.067], [6.919, 7.622, 6.083], [6.469, 1.469, 6.304], [10.29, 3.995, 9.916], [0.712, 3.629, 11.187], [7.884, 5.214, 15.161], [8.347, 10.312, 13.451], [6.006, 9.273, 12.584], [8.874, 3.632, 6.393], [10.361, 4.846, 8.568], [3.753, 2.762, 12.575], [3.841, 4.795, 5.871], [1.033, 4.197, 7.654], [7.846, 0.888, 6.982], [8.169, 1.35, 10.027], [3.296, 10.104, 10.255], [4.77, 3.497, 5.472], [7.658, 4.54, 10.752], [9.774, 0.916, 10.139], [8.898, 7.578, 14.473], [8.081, 8.376, 6.967], [1.217, 0.791, 8.304], [6.122, 4.784, 11.289], [1.856, 8.238, 7.485], [6.946, 0.155, 12.696], [0.448, 0.006, 9.482], [8.982, 2.022, 6.686], [10.392, 9.069, 8.936], [6.056, 7.631, 10.493], [3.824, 8.893, 11.192], [10.253, 9.593, 15.828], [2.26, 1.358, 7.201], [3.602, 4.779, 7.47], [3.718, 9.927, 8.694], [5.833, 5.57, 12.67], [2.317, 4.683, 5.279], [7.87, 2.976, 10.221], [3.646, 10.567, 16.049], [7.567, 8.204, 8.526], [1.594, 2.268, 6.052], [10.159, 4.002, 5.441], [4.715, 6.122, 5.549], [6.066, 3.047, 6.355], [4.791, 3.168, 15.551], [7.324, 0.58, 11.159], [0.318, 7.854, 7.96], [0.245, 6.421, 8.734], [1.669, 10.134, 10.54], [8.157, 9.908, 6.426], [9.431, 2.819, 15.023], [4.162, 3.597, 8.412], [8.608, 5.025, 11.968], [5.187, 8.174, 11.726], [7.372, 3.883, 5.831], [3.384, 2.216, 8.014], [7.768, 0.681, 8.567], [3.17, 9.232, 7.318], [5.41, 7.195, 6.559], [4.007, 3.663, 10.013], [7.668, 5.712, 9.582], [10.399, 3.488, 13.934], [5.585, 6.609, 8.074], [2.811, 0.039, 6.425], [3.944, 1.013, 10.698], [9.612, 7.793, 6.839], [8.996, 4.578, 7.715], [4.389, 8.449, 6.627], [5.712, 3.369, 7.927], [4.79, 10.832, 17.172], [4.508, 0.596, 22.833], [2.19, 7.758, 17.541], [5.98, 0.598, 21.448], [3.43, 11.096, 19.061], [3.215, 9.354, 23.205], [8.5, 7.596, 21.254], [0.667, 4.268, 16.886], [7.567, 9.242, 19.447], [7.116, 7.175, 15.477], [8.504, 4.097, 21.255], [2.102, 6.97, 14.738], [4.508, 4.097, 22.836], [7.092, 5.85, 21.74], [5.335, 6.121, 15.561], [9.107, 4.024, 16.619], [5.975, 7.598, 21.446], [0.409, 2.347, 23.256], [0.408, 9.348, 23.258], [3.622, 7.041, 16.136], [1.668, 5.7, 19.584], [6.371, 9.455, 17.728], [6.985, 2.1, 19.744], [7.268, 5.792, 19.642], [3.255, 0.598, 21.247], [5.656, 9.346, 23.261], [2.183, 9.503, 19.471], [9.76, 4.097, 22.836], [5.013, 3.439, 18.662], [1.842, 5.852, 21.734], [9.358, 5.726, 17.849], [4.826, 9.566, 19.405], [10.28, 2.986, 12.368], [1.845, 2.349, 21.733], [0.724, 7.6, 21.443], [4.388, 6.056, 19.498], [7.095, 2.347, 21.741], [2.548, 2.363, 19.449], [7.387, 7.577, 17.442], [3.701, 7.879, 19.183], [8.471, 7.312, 19.067], [5.98, 4.098, 21.449], [6.968, 4.068, 16.975], [1.844, 9.35, 21.732], [0.729, 0.599, 21.442], [0.407, 5.849, 23.259], [5.653, 5.848, 23.262], [10.33, 7.914, 18.47], [3.411, 4.363, 19.133], [9.758, 7.598, 22.836], [8.506, 0.591, 21.255], [6.108, 1.323, 13.422], [1.597, 4.954, 11.408], [2.368, 10.791, 17.116], [8.54, 1.009, 18.993], [3.253, 4.1, 21.252], [9.763, 0.595, 22.835], [8.466, 5.85, 23.209], [8.469, 2.35, 23.21], [0.758, 9.523, 17.701], [3.213, 5.853, 23.205], [10.381, 10.884, 18.663], [5.696, 4.287, 13.682], [7.094, 9.348, 21.739], [3.248, 7.607, 21.25], [0.728, 4.1, 21.443], [3.216, 2.35, 23.204], [4.505, 7.599, 22.834], [5.657, 2.347, 23.262], [0.889, 6.071, 17.858], [1.461, 3.089, 14.202], [8.466, 9.347, 23.212], [6.916, 3.904, 18.922], [7.051, 9.164, 15.572], [4.676, 6.765, 12.488], [4.811, 7.972, 17.436], [6.066, 4.451, 15.493], [8.82, 2.915, 18.261], [2.968, 5.384, 17.244], [1.348, 9.022, 14.382], [7.627, 10.932, 17.418], [3.547, 9.069, 15.411], [4.919, 2.5, 13.874], [1.887, 1.097, 13.306], [2.658, 3.396, 16.041], [10.231, 5.102, 14.028], [1.962, 5.891, 13.076], [3.598, 1.119, 14.774], [8.711, 9.369, 14.838], [8.677, 5.862, 13.565], [6.98, 6.547, 13.286]]}, "run_times": ["melt and quench of 2 cells with the learned potential PET-MAD, 64 runs (162 atoms): 2,296 to 6,358 s each on 4 vCPUs (AMD EPYC, Intel Xeon).", "r²SCAN relaxation, 126 runs (162 atoms): 115 to 1,462 s each on 16 vCPUs (AMD EPYC, Intel Xeon).", "HSE06 single point, 4 runs (162 atoms): 617 to 666 s each on 16 vCPUs (AMD EPYC)."]}